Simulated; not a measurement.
{"formula": "LaRhO3", "space_group": "Cmcm", "property": "effective masses", "method": {"name": "r²SCAN without spin–orbit coupling or phonons, as the bare bands' conductivity masses, averaged over each edge's carriers at 300 K", "program": "The DFT code and BoltzTraP2 26.3.1", "known_error": "We have no test on the edges of a gap that may lie between d levels, whose masses depend strongly on the functional."}, "notes": ["A carrier's mass is the harmonic mean over directions.", "The distance to the next band is the least at one k-point, among the states within 0.1 eV of the edge.", "Coordinates of k are in the reciprocal axes of the conventional cell."], "caution": "Some of these results are doubtful; see the notes after them.", "structure": {"cell": {"a": 3.313, "b": 9.733, "c": 7.65}, "sites": [["La", "4c", 0, 0.2475, 0.25], ["Rh", "4a", 0, 0, 0], ["O", "4c", 0, 0.9242, 0.25], ["O", "8f", 0, 0.3716, 0.5467]], "relaxed_in": "r²SCAN", "starting_structure": "a calculated one from the Alexandria database"}, "values": {"electron_mass_mₑ": 1.8, "electron_masses_by_direction_mₑ": {"along a": 0.89, "along b": 2.4, "along c": 6.4}, "electron_density_of_states_mass_mₑ": 5.1, "effective_density_of_conduction_states_at_300_K_per_cm3": 2.9e+20, "conduction_bottom_at": "near k = (0.56, 0, 0)", "distance_to_the_next_conduction_band_eV": 0.0, "hole_mass_mₑ": 2.3, "hole_masses_by_direction_mₑ": {"along c": 1.3, "along a": 2.3, "along b": 8.4}, "hole_density_of_states_mass_mₑ": 3.7, "effective_density_of_valence_states_at_300_K_per_cm3": 1.8e+20, "valence_top_at": "near k = (0.56, 0, 0)", "distance_to_the_next_valence_band_eV": 0.52}, "ground_state": {"method": "r²SCAN", "program": "dft", "energy_above_hull_meV_per_atom": 65, "magnetic_order": "none"}, "notes_on_the_results": {"notes": ["The gap of these bands, 0.90 eV, is well under HSE06's with spin–orbit coupling, 2.50, but HSE06 can overstate the gaps of such compounds, so either may be the nearer.", "The remaining notes are on the crystal's structure and ground state.", "The crystal lies 65 meV per atom above another structure of this formula, a measured one (COD 4511446) in space group Pnma.", "In our tests on compounds of Rh, Ir, Pd, Pt or Au with oxygen or a halogen, so narrow a gap in r²SCAN was typically 45 to 65% narrower than HSE06's, which may itself be too wide."]}, "run_times": {"this_property": ["r²SCAN single point with band energies, 2 runs (10 atoms, 192 k-points): 11 s (bands at 1 k-point) and 13 s (bands at 88 k-points) on 4 vCPUs (AMD EPYC).", "r²SCAN single point with band energies, 4 runs (10 atoms, 192 k-points): from 8 s (bands at 256 k-points) to 10 s (bands at 320 k-points) on 16 vCPUs (AMD EPYC), summing to 37 s.", "BoltzTraP2, band interpolation and Boltzmann transport (10 atoms, 4 bands, 591 irreducible k-points): 6 s on 4 vCPUs (AMD EPYC).", "Together these used 12 vCPU-minutes."]}}